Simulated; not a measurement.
{"subject": "Diffusion of one Mg adatom at an A step (with a square microfacet) of Ag(111)", "series": ["Adatoms at an A step (with a square microfacet) of Ag(111), in which the adatom changes", "Mg adatoms at an A step (with a square microfacet) of metals' close-packed faces, in which the substrate's metal changes"], "substrate": "The cell has Ag₈₀ and one adatom, in 11.53 × 11.89 Å at 90°, and is 24.9 Å high. It was cut from the fcc crystal (a = 4.077 Å in r²SCAN+rVV10), with close-packed rows along x, and its lowest 40 atoms are held. The slab is the vicinal (3 2 2) face, whose straight steps have no kinks and lie only four or five rows apart. The clean slab was relaxed in each semilocal method, also from one random shake, which found nothing lower by over 0.02 eV. No other reconstruction was tried, whatever the real face does.", "method": {"r²SCAN+rVV10": "Plane-wave PAW in the DFT code, with a cutoff of 450 eV (the middle of a smooth one), 3 × 3 k-points centred on Γ, Gaussian smearing of 0.15 eV extrapolated to zero, and a dipole correction. Sites and saddles were run without spin, unless a test of each found a lower magnetic state. Each site and saddle is converged to 0.03 eV/Å on DFT's own forces, and each saddle's DFT curvature along its path is negative or nearly zero, unless a doubt says otherwise. Forces had an SCF tolerance of 1e-6 eV an atom, which is looser than the default. Each energy had the default, and the program's search for lower electronic states.", "PBEsol": "Converged in the same way at its own lattice constant (-0.6%), with a cutoff of 420 eV. Its points began at r²SCAN+rVV10's, and it had no search of its own for other sites or paths.", "RPBE": "Converged in the same way at its own lattice constant (+3.3%), with a cutoff of 420 eV. Its points began at r²SCAN+rVV10's, and it had no search of its own for other sites or paths.", "search": "The learned potential PET-MAD-S v1.6.0, corrected to this case's 24 r²SCAN+rVV10 points, proposed the structures. From 19 unlike places it found 5 sites and traced 4 paths between sites, and 3 exchanges with one surface atom, of which DFT followed the lowest if it came within about 0.6 eV of the hops. Every energy here is DFT's, but which sites a saddle joins, and the stability of each point in other directions, rest on that corrected potential.", "left_out": "The energies have no zero-point or thermal part, and no spin–orbit coupling. The cell is neutral, and the surface has no defects but those named."}, "known_errors": ["Against 5 measured barriers along steps, r²SCAN+rVV10's median error is 35% (0.27 eV), and against 10 measured Ehrlich–Schwoebel barriers it is 0.15 eV (120% of their mean size), with 0.68 eV the worst. PBEsol's are 39% and 136%, and RPBE's 30% and 98%. Always guessing the median measured value would err by 18% and 0.05 eV (44%), so both miss our marks. It was noticed afterwards that one measured descent probably counts from a trap at the step's brink. Counted so, r²SCAN+rVV10's median error falls to 0.10 eV (85%), which still misses. Real steps have kinks, at which descent can be easier. On flat faces, mostly of metals, r²SCAN+rVV10's barriers have a median error of 26% against 87 measurements, which misses our mark of 20%.", "Against 26 measured adsorption energies of metal atoms, nearly all on metals, r²SCAN+rVV10's median error is 26% (0.53 eV; always guessing the measured median gives 15%), and it binds too strongly in 21. That misses our mark of 10%.", "A harder search from other starts, begun on another potential, was made for 7 random cases of this sort (1 slower one had not ended, and may do worse). It changed none of 27 barriers by over 0.03 eV, and 1 more had a value in only one of the searches. Rearranged structures are only met by chance, and it met one over 0.1 eV below the usual search's lowest in none of those cases.", "In 4 random cases at steps, one more layer with a finer k-mesh and more vacuum changed barriers by a mean of 0.02 eV (4% of their mean size) and at most 0.05 eV, and adsorption energies by a mean of 0.01 eV (1% or less of their mean size) and at most 0.01 eV. It changed one case's Ehrlich–Schwoebel barriers by more, from +0.09 to -0.06 eV by a hop, and from -0.07 to -0.16 by exchange. Wider terraces weren't tried. "], "meanings": "An adsorption energy is from the clean slab and the free atom, and is negative where the atom binds. The terrace's hop runs along the step, between the first and second rows behind the edge's own. A barrier for descending counts from the lowest site at the brink, or from the terrace's if the brink has none. An Ehrlich–Schwoebel barrier is the descent's saddle less that of the terrace's hop. In an exchange the adatom takes the place of an atom of the edge, and pushes it out to the step's foot. Exchange on the terrace and along the foot isn't covered, though on some (100) faces it is the terrace's easier move.", "energies_eV": {"barrier for hopping on the terrace": {"r²SCAN+rVV10": 0.043, "PBEsol": 0.045, "RPBE": 0.035}, "barrier for hopping along the step's foot": {"r²SCAN+rVV10": 0.228, "PBEsol": 0.243, "RPBE": 0.225}, "barrier for descending by a hop": {"r²SCAN+rVV10": 0.332, "PBEsol": 0.374, "RPBE": 0.244}, "Ehrlich–Schwoebel barrier, by a hop": {"r²SCAN+rVV10": 0.32, "PBEsol": 0.358, "RPBE": 0.226}, "barrier for descending by exchange": {"r²SCAN+rVV10": 0.285, "PBEsol": 0.326, "RPBE": 0.148}, "Ehrlich–Schwoebel barrier, by exchange": {"r²SCAN+rVV10": 0.273, "PBEsol": 0.31, "RPBE": 0.13}, "energy at the step's foot, from the terrace": {"r²SCAN+rVV10": -0.537, "PBEsol": -0.545, "RPBE": -0.464}, "adsorption energy at the step's foot": {"r²SCAN+rVV10": -2.169, "PBEsol": -2.201, "RPBE": -1.469}}, "agreement_between_methods": ["The barrier for hopping along the step's foot spans 0.018 eV among these 3 methods, or 8% of their mean size.", "The adsorption energy at the step's foot spans 0.732 eV among these 3 methods, or 38% of their mean size.", "Of descent by a hop and descent by exchange, descent by exchange is lower in r²SCAN+rVV10, PBEsol and RPBE.", "They agree on the sign of each energy that more than one of them gives."], "rates_per_second": {"about": "At 25, 100, 250 and 400 °C, for crossing one copy of that saddle from the site that its barrier counts from, by transition-state theory with no tunnelling or recrossing. Every method takes r²SCAN+rVV10's prefactors, which treat the adatom alone, on a held slab, as a quantum harmonic oscillator. The prefactors haven't been checked against measurements, and an error of 0.1 eV in a barrier changes a rate 49-fold at 25 °C and 5.6-fold at 400 °C.", "hopping on the terrace": {"prefactor": "2.1e12, 2.1e12, 2.1e12, 2.1e12 (from vibrations of 2.7, 3.1 and 6.4 THz at the site, and 3.9 and 6.4 THz across the saddle)", "note": "The barrier is under 3 kT from 25 °C in r²SCAN+rVV10, PBEsol and RPBE. The motion is then no longer by separate hops, and the rate is only a scale.", "r²SCAN+rVV10": "4.0e11, 5.5e11, 8.1e11, 1.0e12", "PBEsol": "3.7e11, 5.2e11, 7.8e11, 9.7e11", "RPBE": "5.4e11, 7.1e11, 9.7e11, 1.2e12", "fastest_over_slowest": "1.5, 1.4, 1.2, 1.2"}, "hopping along the step's foot": {"prefactor": "4.4e12, 4.4e12, 4.3e12, 4.3e12 (from vibrations of 3.8, 4.9 and 6.0 THz at the site, and 4.0 and 6.4 THz across the saddle)", "r²SCAN+rVV10": "6.1e8, 3.6e9, 2.8e10, 8.5e10", "PBEsol": "3.4e8, 2.3e9, 2.0e10, 6.6e10", "RPBE": "6.9e8, 4.0e9, 2.9e10, 8.9e10", "fastest_over_slowest": "2, 1.8, 1.5, 1.4"}, "descending by a hop": {"prefactor": "2.9e12, 2.9e12, 2.9e12, 2.9e12 (from vibrations of 2.6, 3.1 and 6.3 THz at the site, and 3.2 and 5.6 THz across the saddle)", "r²SCAN+rVV10": "7.1e6, 9.5e7, 1.8e9, 9.4e9", "PBEsol": "1.4e6, 2.6e7, 7.2e8, 4.5e9", "RPBE": "2.2e8, 1.5e9, 1.3e10, 4.3e10", "fastest_over_slowest": "1.6e2, 57, 18, 9.4"}, "descending by exchange": {"prefactor": "2.1e12, 2.1e12, 2.1e12, 2.1e12 (assumed to be that for hopping on the terrace, so these rates may be tenfold off or more)", "note": "The barrier is under 3 kT from 400 °C in RPBE. The motion is then no longer by separate hops, and the rate is only a scale.", "r²SCAN+rVV10": "3.2e7, 3.0e8, 3.8e9, 1.5e10", "PBEsol": "6.5e6, 8.3e7, 1.5e9, 7.6e9", "RPBE": "6.6e9, 2.1e10, 7.9e10, 1.6e11", "fastest_over_slowest": "1.0e3, 2.5e2, 52, 22"}}, "sites_and_saddles_in_r²SCAN+rVV10": {"terrace site": {"nearest_neighbours_A": "2 Ag at 2.68, 1 Ag at 2.71", "distance_beyond_the_edge's_row_A": -4.16, "height_over_the_edge's_row_A": 2.16, "most_displaced_atom_of_the_slab": "Ag, by 0.05 Å", "adatom's_Bader_charge_e": 1.0, "adatom's_Hirshfeld_moment_muB": 0.0, "change_in_the_work_function_eV": -0.45, "atoms_around_the_adatom_A": "Mg 0.00 0.00 0.00; Ag -1.47 0.33 -2.21; Ag 1.47 0.33 -2.21; Ag 0.00 -2.13 -1.69; Ag 0.00 2.73 -2.61; Ag -2.87 -2.09 -1.66; Ag 2.87 -2.09 -1.66"}, "saddle on the terrace": {"energy_over_the_terrace_site_eV": 0.043, "nearest_neighbours_A": "1 Ag at 2.62, 1 Ag at 2.63, 1 Ag at 3.13", "distance_beyond_the_edge's_row_A": -3.67, "height_over_the_edge's_row_A": 2.16, "most_displaced_atom_of_the_slab": "Ag, by 0.12 Å", "adatom's_Bader_charge_e": 0.98, "adatom's_Hirshfeld_moment_muB": 0.0, "change_in_the_work_function_eV": -0.45, "adatom's_rough_share_of_the_motion_along_the_path": 0.98, "atoms_around_the_adatom_A": "Mg 0.00 0.00 0.00; Ag -0.74 0.85 -2.37; Ag 0.79 -1.70 -1.84; Ag -2.09 -1.57 -1.71; Ag 2.14 0.79 -2.21; Ag 0.74 3.23 -2.74; Ag -0.69 -4.04 -1.38; Ag -3.59 0.82 -2.28"}, "site at the brink": {"energy_over_the_terrace_site_eV": 0.031, "nearest_neighbours_A": "2 Ag at 2.68, 1 Ag at 2.75", "distance_beyond_the_edge's_row_A": -1.68, "height_over_the_edge's_row_A": 2.16, "most_displaced_atom_of_the_slab": "Ag, by 0.05 Å", "adatom's_Bader_charge_e": 0.97, "adatom's_Hirshfeld_moment_muB": 0.0, "change_in_the_work_function_eV": -0.45, "atoms_around_the_adatom_A": "Mg 0.00 0.00 0.00; Ag 1.48 0.35 -2.20; Ag -1.48 0.35 -2.20; Ag 0.00 -2.10 -1.77; Ag 0.00 2.74 -2.64; Ag 2.87 -2.06 -1.75; Ag -2.87 -2.06 -1.75"}, "saddle of the descent by a hop": {"energy_over_the_terrace_site_eV": 0.363, "nearest_neighbours_A": "2 Ag at 2.67", "distance_beyond_the_edge's_row_A": 1.13, "height_over_the_edge's_row_A": 1.95, "most_displaced_atom_of_the_slab": "Ag, by 0.02 Å", "adatom's_Bader_charge_e": 0.78, "adatom's_Hirshfeld_moment_muB": 0.0, "change_in_the_work_function_eV": -0.43, "adatom's_rough_share_of_the_motion_along_the_path": 0.99, "atoms_around_the_adatom_A": "Mg 0.00 0.00 0.00; Ag 1.46 0.72 -2.12; Ag -1.46 0.72 -2.12; Ag 0.00 3.14 -2.52; Ag 1.44 -1.49 -3.92; Ag -1.44 -1.49 -3.92"}, "saddle of the descent by exchange": {"energy_over_the_terrace_site_eV": 0.316, "nearest_neighbours_A": "1 Ag at 2.60, 1 Ag at 2.65, 1 Ag at 2.76, 1 Ag at 3.03", "distance_beyond_the_edge's_row_A": -0.81, "height_over_the_edge's_row_A": 1.58, "most_displaced_atom_of_the_slab": "Ag, by 1.23 Å, with its neighbours 1 Mg at 2.60, 1 Ag at 2.61, 1 Ag at 2.73, 1 Ag at 2.99 Å", "adatom's_Bader_charge_e": 1.16, "adatom's_Hirshfeld_moment_muB": 0.0, "change_in_the_work_function_eV": -0.28, "adatom's_rough_share_of_the_motion_along_the_path": 0.3, "atoms_around_the_adatom_A": "Mg 0.00 0.00 0.00; Ag 0.66 -2.21 -1.20; Ag -1.30 1.40 -1.84; Ag 1.61 1.35 -1.78; Ag -2.52 -1.07 -1.31; Ag 3.10 -1.00 -1.28; Ag -1.23 -0.88 -3.74; Ag 1.58 -0.88 -3.71"}, "site at the step's foot": {"energy_over_the_terrace_site_eV": -0.537, "nearest_neighbours_A": "1 Ag at 2.73, 1 Ag at 2.74, 1 Ag at 2.79, 2 Ag at 2.84", "distance_beyond_the_edge's_row_A": 2.51, "height_over_the_edge's_row_A": -0.07, "most_displaced_atom_of_the_slab": "Ag, by 0.08 Å", "adatom's_Bader_charge_e": 1.26, "adatom's_Hirshfeld_moment_muB": 0.0, "change_in_the_work_function_eV": -0.19, "atoms_around_the_adatom_A": "Mg 0.00 0.00 0.00; Ag -1.50 0.24 -2.28; Ag 1.49 0.24 -2.28; Ag 0.00 -2.18 -1.75; Ag 1.43 2.42 -0.38; Ag -1.44 2.42 -0.38; Ag 0.00 2.71 -2.81; Ag 2.88 -2.18 -1.76; Ag -2.88 -2.18 -1.76"}, "saddle along the step's foot": {"energy_over_the_terrace_site_eV": -0.309, "nearest_neighbours_A": "1 Ag at 2.60, 1 Ag at 2.85, 2 Ag at 2.87", "distance_beyond_the_edge's_row_A": 2.98, "height_over_the_edge's_row_A": -0.08, "most_displaced_atom_of_the_slab": "Ag, by 0.18 Å", "adatom's_Bader_charge_e": 1.16, "adatom's_Hirshfeld_moment_muB": 0.0, "change_in_the_work_function_eV": -0.24, "adatom's_rough_share_of_the_motion_along_the_path": 0.94, "atoms_around_the_adatom_A": "Mg 0.00 0.00 0.00; Ag 0.00 0.75 -2.49; Ag 0.00 2.80 -0.48; Ag -1.43 -1.71 -1.82; Ag 1.43 -1.71 -1.82; Ag -2.88 0.71 -2.30; Ag 2.88 0.71 -2.30; Ag -2.86 2.89 -0.49; Ag 2.87 2.89 -0.49"}}, "clean_surface": {"work_function_eV": {"r²SCAN+rVV10": 4.37, "PBEsol": 4.47, "RPBE": 4.13}}, "free_atom": {"moment_muB": {"r²SCAN+rVV10": 0.0, "PBEsol": 0.0, "RPBE": 0.0}}, "run_times": ["r²SCAN+rVV10 relaxation of a bulk metal in the DFT code (1 atoms): 8 s on 8 vCPUs (AMD EPYC).", "r²SCAN+rVV10 relaxation of a clean slab (80 atoms): 582 s on 16 vCPUs (AMD EPYC).", "search for sites and paths on the learned potential PET-MAD-S v1.6.0 (81 atoms): 358 s on 8 vCPUs (AMD EPYC).", "r²SCAN+rVV10 single points that steer the search in the DFT code, 4 runs (81 atoms): 14 to 24 s each on one H100.", "search for sites and paths on the learned potential PET-MAD-S v1.6.0, corrected to the DFT points so far, 2 runs (81 atoms): 247 to 264 s each on 8 vCPUs (Intel Xeon).", "r²SCAN+rVV10 points that settle a minimum, and its search for lower states, in the DFT code, 3 runs (81 atoms): 40 to 53 s each on one H100.", "r²SCAN+rVV10 points that settle a saddle, and its search for lower states, in the DFT code, 4 runs (81 atoms): 44 to 55 s each on one H100.", "r²SCAN+rVV10 single point of a clean slab, with the search for lower states, in the DFT code (80 atoms): 479 s on 16 vCPUs (AMD EPYC).", "r²SCAN+rVV10 states of a free atom in the DFT code (1 atoms): 36 s on 8 vCPUs (AMD EPYC).", "r²SCAN+rVV10 single points for the adatom's vibrations in the DFT code, 6 runs (81 atoms): 24 to 36 s each on one H100.", "PBEsol relaxation of a bulk metal in the DFT code (1 atoms): 8 s on 8 vCPUs (AMD EPYC).", "PBEsol relaxation of a clean slab, 2 runs (80 atoms): 45 to 281 s each on 16 vCPUs (AMD EPYC).", "PBEsol single point of a clean slab, with the search for lower states, in the DFT code (80 atoms): 314 s on 16 vCPUs (AMD EPYC).", "PBEsol states of a free atom in the DFT code (1 atoms): 6 s on 8 vCPUs (AMD EPYC).", "PBEsol points that settle a minimum, and its search for lower states, in the DFT code, 3 runs (81 atoms): 28 to 43 s each on one H100.", "PBEsol points that settle a saddle, and its search for lower states, in the DFT code, 4 runs (81 atoms): 30 to 70 s each on one H100.", "RPBE relaxation of a bulk metal in the DFT code (1 atoms): 8 s on 8 vCPUs (AMD EPYC).", "RPBE relaxation of a clean slab, 2 runs (80 atoms): 29 to 292 s each on 16 vCPUs (AMD EPYC).", "RPBE single point of a clean slab, with the search for lower states, in the DFT code (80 atoms): 360 s on 16 vCPUs (AMD EPYC).", "RPBE states of a free atom in the DFT code (1 atoms): 7 s on 8 vCPUs (AMD EPYC).", "RPBE points that settle a minimum, and its search for lower states, in the DFT code, 3 runs (81 atoms): 31 to 36 s each on one H100.", "RPBE points that settle a saddle, and its search for lower states, in the DFT code, 4 runs (81 atoms): 34 to 43 s each on one H100."]}